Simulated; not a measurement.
{"reaction": "[Ti(OH)₄(H₂O)₂] + CH₄N₂O ⇌ [TiO(CH₄N₂O)(OH)₂(H₂O)₂] + H₂O", "what": "Exchange of hydroxide, oxide or water for CH₄N₂O, to give Ti(IV) with 1 × urea, at a net charge of 0", "ligand": {"name": "urea", "as_a_neutral_molecule": "CH₄N₂O", "SMILES_without_its_movable_protons,_and_with_its_donors_numbered": "[NH2:2]C([NH2:3])=[O:1]"}, "about": "An equilibrium in water at 25 °C and infinite dilution, of the sort that decides what wet etches, cleans and polishes dissolve and keep in solution. A complex here has one central atom, and is given in its lowest form found, with whatever number of bound waters that has. Ions and ligands are crossed to fill series, so many of these species would really precipitate, polymerise or react further, or form too slowly to be seen, and none of that is considered.", "series": ["Exchange of hydroxide, oxide or water for CH₄N₂O, to give M(IV) with 1 × urea, at a net charge of 0", "Exchange of hydroxide, oxide or water for L, with a charge of 0, to give Ti(IV) with 1 × L, at a net charge of 0", "Exchange of hydroxide, oxide or water for CH₄N₂O, to give Ti(IV) with n × urea, at a net charge of 0", "Exchange of hydroxide, oxide or water for CH₄N₂O, to give Ti(IV) with 1 × urea, at a net charge of q"], "method": {"solvent": "There are two models of the water, both inside a continuum. The fuller one gives each solute 12 explicit outer waters, beyond any that are bound to its centre. The other has no outer waters. The continuum has no hydrogen bonds, and hydrates small or highly charged ions too weakly, so without outer waters a reaction that neutralises charge is often too favourable by many powers of ten.", "structures": "The learned potential OrbMol-v2, with a cheap continuum and corrections from DFT, searched the number of bound waters, the donors, the protons' places, the shape and the conformation. The lowest forms were then relaxed in B3LYP-D4 by PySCF, in C-PCM water with SMD's radii, with def2-SVP on H to F, def2-TZVP on heavier atoms (less the main groups' f functions), and diffuse functions on N, chalcogens and halogens. They were ranked by their free energy in ωB97M-V, the main method, less 8 kJ/mol for each bound water, which is our estimate of its gain from outer waters. The lowest was given outer waters, as were any close second and any likely form with one or two more bound waters, which may last only among outer ones. The lowest of those was then taken, by that method and the potential's vibrations, or by DFT's own where those were in doubt. It's used in every method. The model with no outer waters uses the form from which that cluster was begun, which needn't be its own lowest. Except under its clusters, a species is described below as it is with no outer waters.", "outer_waters": "The learned potential searched about 250 arrangements of the outer waters on that form, and B3LYP-D4 relaxed the whole of the likeliest cluster in which the solute keeps its protons and ligands. Its vibrations are from one-sided differences of DFT's forces, less the potential's estimate of their anharmonic error. A solute X has the chemical potential of X(H₂O)₁₂, less that of (H₂O)₁₂ at a twelfth of the liquid's concentration. One minimum so stands for the liquid's many arrangements. Bound waters may come off as it relaxes, which leaves more than 12 outer ones, and those further ones are subtracted at water's own chemical potential. The solute's conformation isn't searched again among the waters, so it may keep an inner hydrogen bond that they would really open. A free ligand, or an ion with only water's ligands, usually has the mean of two or three independent searches. Any CCSD(T) value with outer waters is ωB97M-V's, plus what CCSD(T) changes in the reaction without them, in which each proton is for this counted as H₃O⁺ less H₂O. There is none if a species has another form among the waters.", "free_energies": "All methods share the terms for nuclear motion: a rigid rotor with B3LYP-D4's unscaled harmonic vibrations, from differences of its forces, with Grimme's free-rotor entropy for modes under about 100 cm⁻¹. Small imaginary wavenumbers, which waters' nearly free turns often give, count as real. The terms include the spin's multiplicity and the symmetry number, which for a complex and its clusters is that of its donors on the nearest ideal polyhedron, halved if it's chiral and its ligand isn't. A linear complex has the whole molecule's, if that is larger. Other forms, conformers and orbital degeneracy aren't counted. Solutes are at 1 mol/L, and water is the pure liquid.", "stand_ins": "So it searched again, with a closed-shell element standing in for the centre, for the outer waters of [Ti(OH)₄(H₂O)₂], and for the outer waters of [TiO(CH₄N₂O)(OH)₂(H₂O)₂]. DFT relaxed both results with the real element, and the second was taken if it was clearly lower or a new form.", "energies": "Final energies are single points by PySCF, in the def2-TZVPD basis with density fitting, in SMD's continuum of water at 25 °C, with SMD18's radii for Br and I and at least 2 Å for each metal. Elements past Kr have def2's scalar-relativistic core potentials, and there is no other relativity, no spin–orbit coupling and no counterpoise correction. The second continuum is C-PCM, with 1.2 times the van der Waals radii (1.32 Å for H, and at least 2.4 Å for metals) and no surface tensions. The values in a vacuum are on the same structures. There most ions with two or more negative charges don't bind their last electrons, which only the basis holds in. CCSD(T) is a composite estimate of its basis limit in a vacuum, with ωB97M-V's solvation energy added: Hartree–Fock in quadruple zeta, MP2's correlation extrapolated from triple and quadruple zeta (both by PySCF), and Psi4's DLPNO-CCSD(T) less its local MP2 in triple zeta, with its normal cut-offs, but for a tight one on pairs and looser ones on triples. The bases are jun-cc-pV(n+d)Z for H, B to F and Al to Cl, cc-pwCVnZ for the d block, and aug-cc-pwCVnZ less its highest diffuse shell for the heavier p block, with core potentials from Cu on. The d block's outer cores and the heavier p block's d shells are correlated, and other cores are frozen. On 14 small reactions of ours, the local approximation was 0.014 eV (0.6% of their mean size) from canonical CCSD(T) on average, and at most 0.04 eV (3%), and bound every complex a little too weakly. The local approximation can err more for a metal's oxo ions than for other species. On seven such reactions it was within 0.04 eV of canonical CCSD(T) for four, and off by 1.0, 2.2 and 2.3 powers of ten for the rest, the last being for HMnO₄'s pKa with no outer waters, which it puts at −2.0 against the canonical −4.3 (about 50% off).", "water": "With outer waters, a water molecule's chemical potential is the step from (H₂O)₁₂ to (H₂O)₁₃, by the means of about 16 searches of each. Without them, it's that of one molecule in the continuum, at 55.34 mol/L.", "properties": "Charges, spins and Wiberg's bond orders are of ωB97M-V's orbitals in SMD, in intrinsic atomic orbitals that are built on the free atoms' Hartree–Fock orbitals. The frontier levels are that calculation's too, where the lowest empty one is often a diffuse state, and the dipole is about the centre of mass.", "tests": "Of 464 species that were searched again with twice the starts, 13 came out over 14 kJ/mol lower with outer waters, which is 2.5 powers of ten in a constant, and 13 as much higher. The largest fall was 25 kJ/mol. Of 925 searches of outer waters on ions that had several, 1 ended over 25 kJ/mol above their middle one, or the lower of two. Such a stray is left out, but wouldn't be noticed in a complex with a ligand, which nearly always has only one. In 189 reactions with no outer waters, ωB97M-V/def2-QZVPPD was 2.9 kJ/mol from the main method on average (4.2% of their free energies' mean size). In 189 reactions with no outer waters, ωB97M-V by Psi4 was 0.9 kJ/mol from the main method on average (1.3% of their free energies' mean size).", "runs": "The runs below include those on rival forms, whose warnings needn't apply to the forms that are used."}, "results": [{"model": "with 12 outer waters", "equation": "[Ti(OH)₄(H₂O)₂] + CH₄N₂O ⇌ [TiO(CH₄N₂O)(OH)₂(H₂O)₂] + H₂O", "known_error": "We found too few measured constants of this sort to check it. As a rough guide, this is the check of our binding constants. Against 553 binding constants that were measured, or follow from measured constants, ωB97M-V's values with 12 outer waters were 2.5 powers of ten off on average (50% of their mean size), with a mean error of +1.8.", "scatter": "Independent searches of one solute's outer waters scatter by about 6 kJ/mol, which here is a standard deviation of about 1.4 in the value.", "log₁₀ K of exchange": {"ωB97M-V": 3.5, "PBE0-D3(BJ)": 3.0, "r²SCAN-D4": 2.3}}, {"model": "with no outer waters", "equation": "[Ti(OH)₄(H₂O)₂] + CH₄N₂O ⇌ [TiO(CH₄N₂O)(OH)₂(H₂O)₂] + H₂O", "known_error": "We found too few measured constants of this sort to check it. As a rough guide, this is the check of our binding constants. Against 553 binding constants that were measured, or follow from measured constants, ωB97M-V's values with no outer waters were 9.3 powers of ten off on average (185% of their mean size), with a mean error of +9.3.", "log₁₀ K of exchange": {"ωB97M-V": 1.0, "PBE0-D3(BJ)": 0.7, "r²SCAN-D4": 0.2, "LC-ωPBE-D3(BJ)": 1.6}, "in_another_continuum": {"ωB97M-V in C-PCM": -0.1}}], "free_energy's_parts_kJ_per_mol": {"ωB97M-V energy in a vacuum": 2.9, "ωB97M-V SMD solvation": -29.4, "B3LYP-D4 nuclear motion, with spin and symmetry": 20.8, "total with no outer waters": -5.7, "ωB97M-V change to the model with outer waters": -14.6, "total with 12 outer waters": -20.2}, "species": [{"species": "[Ti(OH)₄(H₂O)₂]", "spin": "singlet", "coordination_number": 6, "shape": "distorted octahedral", "opposite_each_other": ["H₂O and OH", "H₂O and OH", "OH and OH"], "bonds_to_the_centre": [{"donor": "OH", "B3LYP-D4_lengths_Å": [1.843, 1.851, 1.873, 1.9], "ωB97M-V_bond_orders": [0.96, 0.92, 0.86, 0.77]}, {"donor": "H₂O", "B3LYP-D4_lengths_Å": [2.32, 2.424], "ωB97M-V_bond_orders": [0.22, 0.17]}], "ωB97M-V_charges_e": {"Ti": 1.49, "OH, on average": -0.43, "H₂O, on average": 0.12}, "most_positive_proton": {"on": "O", "ωB97M-V_charge_e": 0.427, "B3LYP-D4_bond_length_Å": 0.97}, "ωB97M-V_levels_eV": {"highest filled": -10.737, "lowest empty": 0.595}, "ωB97M-V_dipole_D": 10.85, "ωB97M-V_SMD_solvation_energy_kJ_per_mol": -156.3, "CCSD_T1_diagnostic": 0.0224, "B3LYP-D4_zero_point_energy_kJ_per_mol": 260.5, "symmetry_number": 2, "searched": {"relaxations by the learned potential": 264, "constitutions ranked by DFT": 17, "forms that DFT began to relax": 7}, "other_forms": [{"form": "[Ti(OH)₄]", "spin": "singlet", "shape": "tetrahedral", "donors": {"OH": 4}, "free_energy_above_it_with_no_outer_waters_kJ_per_mol": {"ωB97M-V": -23.2, "PBE0-D3(BJ)": -31.7, "r²SCAN-D4": -17.3, "LC-ωPBE-D3(BJ)": -33.4}}, {"form": "[Ti(OH)₄(H₂O)]", "spin": "singlet", "shape": "trigonal bipyramidal", "donors": {"OH": 4, "H₂O": 1}, "free_energy_above_it_with_no_outer_waters_kJ_per_mol": {"ωB97M-V": -15.1, "PBE0-D3(BJ)": -18.9, "r²SCAN-D4": -11.7, "LC-ωPBE-D3(BJ)": -19.8}}], "forms_compared_with_outer_waters": {"about": "Each is from its own search, and as DFT left it. Their free energies are by ωB97M-V and the learned potential's vibrations, and are unsure by about 10 kJ/mol. ", "forms": [{"form": "[Ti(OH)₄(H₂O)₂]", "spin": "singlet", "shape": "octahedral", "donors": {"OH": 4, "H₂O": 2}, "free_energy_kJ_per_mol": 0}, {"form": "[Ti(OH)₄(H₂O)]", "spin": "singlet", "shape": "trigonal bipyramidal", "donors": {"OH": 4, "H₂O": 1}, "free_energy_kJ_per_mol": 0}, {"form": "[Ti(OH)₄]", "spin": "singlet", "shape": "tetrahedral", "donors": {"OH": 4}, "free_energy_kJ_per_mol": 4}]}, "its_clusters_with_outer_waters": [{"hydrogen_bonds_given_to_the_outer_waters": 8, "hydrogen_bonds_taken_from_them": 6, "ωB97M-V_charge_on_them_e": 0.03, "B3LYP-D4_bonds_to_the_centre_Å": {"OH": [1.845, 1.846, 1.859, 1.969], "H₂O": [2.232, 2.536]}, "ωB97M-V_chemical_potential_less_that_with_no_outer_waters_kJ_per_mol": 7.1}, {"hydrogen_bonds_given_to_the_outer_waters": 6, "hydrogen_bonds_taken_from_them": 6, "ωB97M-V_charge_on_them_e": 0.01, "B3LYP-D4_bonds_to_the_centre_Å": {"OH": [1.823, 1.834, 1.872, 1.958], "H₂O": [2.372, 2.415]}, "ωB97M-V_chemical_potential_less_that_with_no_outer_waters_kJ_per_mol": -1.8}]}, {"species": "CH₄N₂O", "spin": "singlet", "most_positive_proton": {"on": "N", "ωB97M-V_charge_e": 0.345, "B3LYP-D4_bond_length_Å": 1.014}, "ωB97M-V_most_negative_donor's_charge_e": -0.74, "ωB97M-V_levels_eV": {"highest filled": -10.119, "lowest empty": 1.067}, "ωB97M-V_dipole_D": 6.55, "ωB97M-V_SMD_solvation_energy_kJ_per_mol": -63.9, "CCSD_T1_diagnostic": 0.0142, "B3LYP-D4_zero_point_energy_kJ_per_mol": 162.2, "symmetry_number": 2, "searched": {"relaxations by the learned potential": 132, "constitutions ranked by DFT": 1, "forms that DFT began to relax": 2}, "its_clusters_with_outer_waters": [{"hydrogen_bonds_given_to_the_outer_waters": 4, "hydrogen_bonds_taken_from_them": 3, "ωB97M-V_charge_on_them_e": -0.08, "ωB97M-V_chemical_potential_less_that_with_no_outer_waters_kJ_per_mol": 9.9}, {"hydrogen_bonds_given_to_the_outer_waters": 2, "hydrogen_bonds_taken_from_them": 3, "ωB97M-V_charge_on_them_e": -0.14, "ωB97M-V_chemical_potential_less_that_with_no_outer_waters_kJ_per_mol": 6.2}, {"hydrogen_bonds_given_to_the_outer_waters": 1, "hydrogen_bonds_taken_from_them": 3, "ωB97M-V_charge_on_them_e": -0.14, "ωB97M-V_chemical_potential_less_that_with_no_outer_waters_kJ_per_mol": 19.6}]}, {"species": "[TiO(CH₄N₂O)(OH)₂(H₂O)₂]", "spin": "singlet", "coordination_number": 6, "shape": "distorted octahedral", "opposite_each_other": ["H₂O and O", "H₂O and OH", "OH and carbonyl O of CH₄N₂O"], "bonds_to_the_centre": [{"donor": "carbonyl O of CH₄N₂O", "B3LYP-D4_lengths_Å": [2.121], "ωB97M-V_bond_orders": [0.34]}, {"donor": "O", "B3LYP-D4_lengths_Å": [1.671], "ωB97M-V_bond_orders": [1.78]}, {"donor": "OH", "B3LYP-D4_lengths_Å": [1.897, 1.912], "ωB97M-V_bond_orders": [0.79, 0.76]}, {"donor": "H₂O", "B3LYP-D4_lengths_Å": [2.274, 2.511], "ωB97M-V_bond_orders": [0.23, 0.12]}], "ωB97M-V_charges_e": {"Ti": 1.37, "CH₄N₂O": 0.18, "O": -0.76, "OH, on average": -0.51, "H₂O, on average": 0.11}, "most_positive_proton": {"on": "O", "ωB97M-V_charge_e": 0.43, "B3LYP-D4_bond_length_Å": 0.97}, "ωB97M-V_levels_eV": {"highest filled": -10.287, "lowest empty": 0.641}, "ωB97M-V_dipole_D": 17.24, "ωB97M-V_SMD_solvation_energy_kJ_per_mol": -218.8, "CCSD_T1_diagnostic": 0.0219, "B3LYP-D4_zero_point_energy_kJ_per_mol": 369.4, "symmetry_number": 0.5, "searched": {"relaxations by the learned potential": 176, "constitutions ranked by DFT": 19, "forms that DFT began to relax": 9}, "other_forms": [{"form": "[Ti(CH₄N₂O)(OH)₄]", "spin": "singlet", "shape": "trigonal bipyramidal", "donors": {"carbonyl O of CH₄N₂O": 1, "OH": 4}, "free_energy_above_it_with_no_outer_waters_kJ_per_mol": {"ωB97M-V": -12.4, "PBE0-D3(BJ)": -18.6, "r²SCAN-D4": -14.5, "LC-ωPBE-D3(BJ)": -13.3}}, {"form": "[TiO(CH₄N₂O)(OH)₂]", "spin": "singlet", "shape": "tetrahedral", "donors": {"carbonyl O of CH₄N₂O": 1, "OH": 2, "O": 1}, "free_energy_above_it_with_no_outer_waters_kJ_per_mol": {"ωB97M-V": -4.8, "PBE0-D3(BJ)": -14.5, "r²SCAN-D4": -2.2, "LC-ωPBE-D3(BJ)": -14.0}}], "B3LYP-D4_harmonic_wavenumbers_cm⁻¹": "22 54 81 95 121 125 147 149 168 179 187 208 211 221 228 238 257 295 310 333 334 351 380 416 468 525 530 547 573 614 621 641 671 780 910 1039 1060 1135 1486 1538 1561 1575 1608 1623 3414 3569 3648 3698 3755 3767 3799 3820 3835 3844", "B3LYP-D4_atoms_Å": "Ti 0.000 0.000 0.000; N 2.123 -2.234 -3.045; C 1.829 -1.742 -1.827; N 2.603 -2.066 -0.782; O 0.820 -0.981 -1.692; H 1.540 -1.974 -3.833; H 2.931 -2.828 -3.202; H 2.348 -1.668 0.127; H 3.409 -2.675 -0.880; O 1.112 -0.533 1.127; O -1.447 0.533 1.130; O 0.673 1.675 -0.582; O -1.682 0.549 -1.783; O -1.181 -1.936 -0.169; H -2.210 0.898 0.657; H 1.544 1.950 -0.261; H -2.151 -0.236 -2.107; H -1.253 0.921 -2.569; H -2.130 -1.855 0.020; H -1.117 -2.378 -1.031", "forms_compared_with_outer_waters": {"about": "Each is from its own search, and as DFT left it. Their free energies are by ωB97M-V and the learned potential's vibrations, and are unsure by about 10 kJ/mol. ", "forms": [{"form": "[TiO(CH₄N₂O)(OH)₂(H₂O)₂]", "spin": "singlet", "shape": "octahedral", "donors": {"carbonyl O of CH₄N₂O": 1, "O": 1, "OH": 2, "H₂O": 2}, "free_energy_kJ_per_mol": 0}, {"form": "[Ti(CH₄N₂O)(OH)₄]", "spin": "singlet", "shape": "trigonal bipyramidal", "donors": {"carbonyl O of CH₄N₂O": 1, "OH": 4}, "free_energy_kJ_per_mol": 3}]}, "its_clusters_with_outer_waters": [{"hydrogen_bonds_given_to_the_outer_waters": 7, "hydrogen_bonds_taken_from_them": 6, "ωB97M-V_charge_on_them_e": -0.08, "B3LYP-D4_bonds_to_the_centre_Å": {"carbonyl O of CH₄N₂O": [2.14], "O": [1.678], "OH": [1.88, 1.936], "H₂O": [2.225, 2.542]}, "ωB97M-V_chemical_potential_less_that_with_no_outer_waters_kJ_per_mol": -9.0}], "the_first_cluster's_B3LYP-D4_atoms_Å": "Ti 0.000 0.000 0.000; N 1.990 -2.821 -2.598; C 1.766 -2.103 -1.487; N 2.339 -2.468 -0.334; O 1.028 -1.060 -1.548; H 1.443 -2.626 -3.439; H 2.549 -3.667 -2.562; H 2.113 -1.918 0.497; H 2.881 -3.322 -0.258; O 1.058 -0.423 1.231; O -1.490 0.665 1.042; O 0.665 1.625 -0.670; O -1.618 0.310 -1.937; O -1.058 -1.953 -0.121; H -2.152 1.197 0.558; H 1.629 1.825 -0.608; H -1.766 -0.556 -2.383; H -1.197 0.912 -2.584; H -1.855 -1.978 0.462; H -1.344 -2.199 -1.029; O 3.610 0.417 1.543; H 2.678 0.080 1.477; H 4.167 -0.371 1.456; O -0.213 2.511 -3.042; H -0.987 3.104 -2.910; H 0.131 2.312 -2.129; O 0.107 -2.043 -4.774; H -0.055 -2.205 -5.715; H 0.442 -1.117 -4.700; O -1.767 -2.275 -2.800; H -1.137 -2.276 -3.565; H -2.592 -2.662 -3.127; O -3.339 2.004 -0.769; H -4.274 1.753 -0.736; H -2.884 1.291 -1.284; O 3.406 2.036 -0.661; H 3.615 1.545 -1.493; H 3.600 1.420 0.087; O -2.460 4.052 -2.413; H -3.088 4.189 -3.138; H -2.886 3.380 -1.829; O -0.718 1.953 3.297; H -1.533 2.199 3.759; H -1.025 1.490 2.474; O 1.230 0.299 -3.921; H 0.698 1.119 -3.854; H 1.091 -0.143 -3.049; O 3.844 0.805 -3.097; H 2.942 0.645 -3.464; H 4.243 -0.077 -3.032; O -3.037 -1.442 1.690; H -2.516 -0.598 1.610; H -2.828 -1.791 2.569; O 4.704 4.448 -0.478; H 5.628 4.288 -0.720; H 4.270 3.563 -0.549"}], "run_times": ["a search by a learned potential (OrbMol-v2, with a cheap continuum), with single points by B3LYP-D4 in C-PCM water in PySCF, 3 runs (3 to 18 atoms): 18 to 147 s each on 8 vCPUs (AMD EPYC).", "relaxation of the likeliest forms by B3LYP-D4 in C-PCM water, in PySCF, 3 runs (15 to 20 atoms): 50 to 627 s each on 8 vCPUs (AMD EPYC, Intel Xeon).", "a search by a learned potential (OrbMol-v2, with a cheap continuum), with single points and forces by B3LYP-D4 in C-PCM water in PySCF, 2 runs (18 to 23 atoms): 146 to 615 s each on 8 vCPUs (AMD EPYC, Intel Xeon).", "relaxation of the likeliest forms by B3LYP-D4 in C-PCM water, in PySCF, 2 runs (3 to 8 atoms): 17 to 35 s each on 4 vCPUs (AMD EPYC).", "vibrations by B3LYP-D4 in C-PCM water, in PySCF, 4 runs (3 to 12 atoms): 5 to 366 s each on 4 vCPUs (AMD EPYC, Intel Xeon).", "def2-TZVPD single points in PySCF, in four functionals in SMD water, and in ωB97M-V also in C-PCM and a vacuum, 11 runs (3 to 20 atoms): 11 to 1,054 s each on 4 vCPUs (AMD EPYC).", "vibrations by B3LYP-D4 in C-PCM water, in PySCF, 4 runs (14 to 20 atoms): 198 to 343 s each on 16 vCPUs (AMD EPYC, Intel Xeon).", "a search for forms with more bound waters by a learned potential (OrbMol-v2, with a cheap continuum), with single points by B3LYP-D4 in C-PCM water in PySCF, 2 runs (18 to 23 atoms): 66 to 82 s each on 8 vCPUs (AMD EPYC, Intel Xeon).", "a search of outer waters by a learned potential (OrbMol-v2, with a cheap continuum), 13 runs (44 to 56 atoms): 400 to 1,104 s each on 32 vCPUs (AMD EPYC, Intel Xeon).", "relaxation with outer waters by B3LYP-D4 in C-PCM water, in PySCF, 23 runs (44 to 56 atoms): 217 to 2,319 s each on 16 vCPUs (AMD EPYC, Intel Xeon).", "a search of outer waters by a learned potential (OrbMol-v2, with a cheap continuum), with a closed-shell stand-in for the centre, 10 runs (45 to 56 atoms): 612 to 1,769 s each on 32 vCPUs (AMD EPYC, Intel Xeon).", "def2-TZVPD single points in PySCF, in three functionals in SMD water, 9 runs (45 to 53 atoms): 791 to 1,201 s each on 16 vCPUs (AMD EPYC).", "vibrations with outer waters by B3LYP-D4 in C-PCM water, in PySCF, 10 runs (44 to 56 atoms): 1,134 to 2,651 s each on 32 vCPUs (AMD EPYC, Intel Xeon).", "def2-TZVPD single points in PySCF, in three functionals in SMD water, 3 runs (44 atoms): 898 to 1,211 s each on 8 vCPUs (AMD EPYC, Intel Xeon).", "def2-TZVPD single points in PySCF, in three functionals in SMD water (56 atoms): 840 s on 32 vCPUs (Intel Xeon)."]}